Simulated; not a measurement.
{"property": "core-level binding energies and their shifts (XPS)", "surface": "bare Mo(110)", "species": "What this step leaves on the surface.", "step": "Dissociative adsorption, on bare Mo(110): SiCl₄ dissociates at its bond to Cl", "equation": "SiCl₄ → SiCl₃* + Cl*", "notation": "A star marks what is bound to the surface.", "molecules": ["SiCl₄, silicon tetrachloride"], "structure_from": "r²SCAN+rVV10 in our DFT code relaxed it, after a search with a learned potential. In that functional the step's energy is -3.75 eV, where a negative one is downhill. That doesn't show that the step occurs, and the product may have lower forms.", "series": ["Core levels after a step on several surfaces: SiCl₄ dissociates at its bond to Cl, changing the surface", "Core levels after a step on bare Mo(110): MCl₄ dissociates at its bond to Cl, changing the central atom M", "Core levels after a step on bare Mo(110): SiL₄ dissociates at its bond to L, changing the ligand L", "Core levels after a step on bare Mo(110): a precursor of Si dissociates at its bond to Cl, changing the rest of the precursor"], "slab": "The slab was cut from the bulk crystal, with 4 atomic layers. The lowest 2 are held at the bulk's places. Here its cell has 64 Mo, Si and 4 Cl in all, on 1.12 nm², which makes 0.89 of the added species per nm².", "definition": "A binding energy is the energy that takes one electron out of that atom's core shell, with the other electrons relaxed and the nuclei held, as in the main line of an X-ray photoelectron spectrum (XPS). It counts from the Fermi level. For a shift from a gas, the clean face's work function is added. A shift is this line less the other, so that a positive one is a higher binding energy. Its initial-state part is the change in the depth of the shell's Kohn–Sham level without a hole, and its final-state part is the rest, which is negative where the hole is better screened. Satellites, multiplets and vibrations are left out.", "method": "Plane-wave PAW DFT in VASP 6.6.1, in r²SCAN, RPBE and PBEsol, all on that one structure, with a cutoff of 450 eV, real-space projectors, Gaussian smearing of 0.15 eV, a Γ-centred 3×3 mesh, and the Coulomb kernel cut off across the vacuum. The PAW files are Mo_sv, Si_GW and Cl_GW. Each energy is the difference of two self-consistent total energies, with and without the hole (ΔSCF). The hole is spherical and has no spin, and the rest of the core is frozen. The runs have no spin. The electron goes to the Fermi level. Our own classical correction, for a charge and its mirror image with the calculated dipole, takes out the repulsion of the hole's periodic images. Charges are Bader's, from critic2, and count the hole's own. They're only a rough guide to a shift, since a hole makes its atom's basin swell, and the border between two atoms of one element moves easily. So a species' gain of Bader electrons overstates what the hole draws from the slab, most of all where its atom is bonded to the surface. A bond here is a distance within about 0.4 Å of the sum of two covalent radii.", "scale": "The calculation gives only differences, so each functional is made to match one measured line of each element, which no shift depends on: Si 2p3/2 at 107.1 eV in SiH4 gas (our estimate from the 107.3 eV that Ozaki et al., 2016 give for Si 2p, which we take for the doublet's centre); Cl 2p3/2 at 207.39 eV in HCl gas (as given by Beach, 1985); Mo 3d5/2 at 227.9 eV from the Fermi level in molybdenum (as given by the X-Ray Data Booklet).", "known_errors": "Our lab check was on faces of metals, clean and with atoms or small molecules. r²SCAN missed 19 measured shifts of the substrate's own top atoms by 0.07 eV on average, or 20% of their mean size (RPBE by 0.06 eV and PBEsol by 0.06 eV), and by 0.1 at most, and had the right sign in 15 of the 15 of 0.2 eV or more. It missed 34 binding energies by 0.20 eV on average, or 0.05% (RPBE by 0.26 eV and PBEsol by 0.27 eV), and by 0.7 at most. In a change of those from one species or surface to another it missed by 0.29 eV, or 23% of the changes' mean size. That met our own marks. It had no case like this one, with such a species on this sort of substrate, so these values' errors may be larger. On the molecules by which we chose the PAW files, r²SCAN's shifts differed on average from those of all-electron PySCF, whose whole core relaxes, by 0.18 eV for Si (7%; 6 molecules; 0.11 eV in the final-state part alone), 0.09 eV for Cl (3%; 7 molecules; 0.03 eV in the final-state part alone) and 0.17 eV for Mo (3%; 4 molecules; 0.04 eV in the final-state part alone). In tests on Al, Cu or Ru, a line moved by 0.02 eV on average and 0.07 at most with the holes twice as far apart, at the same coverage (6 holes, in PBEsol); by 0.01 eV on average and 0.02 at most with a finer k-mesh (6 holes, in PBEsol); by 0.04 eV on average and 0.14 at most with a cutoff of 600 eV and exact projectors (6 holes, in r²SCAN). At the top of a tall species the holes' distance moved one by 0.11 eV. No thicker slab of a metal was tested. No shift of a surface species from a free molecule was checked against measurements, and such a one also has the error of the face's vacuum level. The lines are for this coverage, and include the field of the species in the other cells. In three PBEsol tests outside metals, a quarter of the coverage moved a line by 0.14 to 0.37 eV, or 14 to 27% of the species' change to the vacuum level. A line also depends on its structure: bonds 0.02 Å shorter moved one molecule's Hf 4f by 0.22 eV.", "doubts_on_the_structure": ["Each line's atom is described by its bonds in the structure that was used."], "substrate": {"about": "Its own lines are of a hole in a supercell of 64 atoms of the bulk crystal, at the slab's calculated lattice. The scales' crystals have lattices of their own, so even a pure metal's line can differ a little from the one that sets its scale.", "binding_energy_eV": {"Mo 3d5/2": {"r²SCAN": 227.9, "RPBE": 227.9, "PBEsol": 227.9}}, "clean_face's_work_function_eV": {"r²SCAN": 4.63, "RPBE": 4.45, "PBEsol": 4.74}, "work_function_with_the_species_in_r²SCAN_eV": 4.66}, "lines": [{"line": "Si 2p3/2", "atom": "Si1", "which_is": "Si in Cl3Si, bonded to 3 Cl, and to 2 Mo of the surface", "atoms_like_it_with_itself": 1, "bond_lengths_ang": {"Cl": [2.06, 2.18, 2.37], "surface Mo": [2.39, 3.04]}, "height_over_the_clean_face's_outermost_heavy_atom_ang": 2.2, "binding_energy_eV": {"r²SCAN": 101.19, "RPBE": 101.12, "PBEsol": 101.17}, "shifts": [{"from": "free SiCl4's Si bonded to 4 Cl", "eV": {"r²SCAN": -4.38, "RPBE": -4.34, "PBEsol": -4.08}, "initial-state_part_in_r²SCAN_eV": -1.21, "final-state_part_in_r²SCAN_eV": -3.17}], "in_r²SCAN": {"bader_charge_without_and_with_the_hole_e": [1.46, 0.75], "species'_gain_of_bader_electrons_with_the_hole": 1.11, "correction_for_the_hole's_images_already_included_eV": 0.0}}, {"line": "Cl 2p3/2", "atom": "Cl2", "which_is": "Cl, bonded to 3 Mo of the surface", "atoms_like_it_with_itself": 1, "bond_lengths_ang": {"surface Mo": [2.49, 2.57, 2.57]}, "height_over_the_clean_face's_outermost_heavy_atom_ang": 1.9, "binding_energy_eV": {"r²SCAN": 199.39, "RPBE": 199.41, "PBEsol": 199.45}, "shifts": [{"from": "free SiCl4's Cl bonded to Si", "eV": {"r²SCAN": -2.69, "RPBE": -2.75, "PBEsol": -2.51}, "initial-state_part_in_r²SCAN_eV": 0.55, "final-state_part_in_r²SCAN_eV": -3.24}], "in_r²SCAN": {"bader_charge_without_and_with_the_hole_e": [-0.64, -0.11], "species'_gain_of_bader_electrons_with_the_hole": 0.53, "correction_for_the_hole's_images_already_included_eV": 0.0}}, {"line": "Cl 2p3/2", "atom": "Cl3", "which_is": "Cl in Cl3Si, bonded to Si, and to 2 Mo of the surface", "atoms_like_it_with_itself": 1, "bond_lengths_ang": {"Si": [2.37], "surface Mo": [2.61, 2.67]}, "height_over_the_clean_face's_outermost_heavy_atom_ang": 2.3, "binding_energy_eV": {"r²SCAN": 199.45, "RPBE": 199.44, "PBEsol": 199.47}, "shifts": [{"from": "free SiCl4's Cl bonded to Si", "eV": {"r²SCAN": -2.64, "RPBE": -2.72, "PBEsol": -2.49}, "initial-state_part_in_r²SCAN_eV": 0.59, "final-state_part_in_r²SCAN_eV": -3.23}], "in_r²SCAN": {"bader_charge_without_and_with_the_hole_e": [-0.69, -0.12], "species'_gain_of_bader_electrons_with_the_hole": 0.63, "correction_for_the_hole's_images_already_included_eV": -0.01}}, {"line": "Cl 2p3/2", "atom": "Cl4", "which_is": "Cl in Cl3Si, bonded to Si, and to Mo of the surface", "atoms_like_it_with_itself": 1, "bond_lengths_ang": {"Si": [2.18], "surface Mo": [2.63]}, "height_over_the_clean_face's_outermost_heavy_atom_ang": 2.7, "binding_energy_eV": {"r²SCAN": 199.37, "RPBE": 199.35, "PBEsol": 199.35}, "shifts": [{"from": "free SiCl4's Cl bonded to Si", "eV": {"r²SCAN": -2.71, "RPBE": -2.81, "PBEsol": -2.61}, "initial-state_part_in_r²SCAN_eV": 0.22, "final-state_part_in_r²SCAN_eV": -2.93}], "in_r²SCAN": {"bader_charge_without_and_with_the_hole_e": [-0.73, -0.11], "species'_gain_of_bader_electrons_with_the_hole": 0.64, "correction_for_the_hole's_images_already_included_eV": -0.02}}, {"line": "Cl 2p3/2", "atom": "Cl5", "which_is": "Cl in Cl3Si, bonded to Si", "atoms_like_it_with_itself": 1, "bond_lengths_ang": {"Si": [2.06]}, "height_over_the_clean_face's_outermost_heavy_atom_ang": 4.1, "doubt": "The hole draws much of an electron from the slab, although it lies over 4 Å above the surface. That state may be weak in a spectrum, whose main line would then lie higher.", "binding_energy_eV": {"r²SCAN": 199.31, "RPBE": 199.27, "PBEsol": 199.23}, "shifts": [{"from": "free SiCl4's Cl bonded to Si", "eV": {"r²SCAN": -2.78, "RPBE": -2.89, "PBEsol": -2.72}, "initial-state_part_in_r²SCAN_eV": -0.39, "final-state_part_in_r²SCAN_eV": -2.39}], "in_r²SCAN": {"bader_charge_without_and_with_the_hole_e": [-0.74, -0.07], "species'_gain_of_bader_electrons_with_the_hole": 0.71, "correction_for_the_hole's_images_already_included_eV": -0.08}}, {"line": "Mo 3d5/2", "atom": "Mo6", "which_is": "surface Mo bonded to 10 Mo, and to Cl and Si of the species", "atoms_like_it_with_itself": 1, "bond_lengths_ang": {"Mo": "2.69 to 3.20", "species Cl": [2.63], "species Si": [3.04]}, "height_over_the_clean_face's_outermost_heavy_atom_ang": 0.1, "binding_energy_eV": {"r²SCAN": 227.85, "RPBE": 227.83, "PBEsol": 227.83}, "shifts": [{"from": "the substrate's own line", "eV": {"r²SCAN": -0.05, "RPBE": -0.07, "PBEsol": -0.06}, "initial-state_part_in_r²SCAN_eV": 0.11, "final-state_part_in_r²SCAN_eV": -0.16}], "in_r²SCAN": {"bader_charge_without_and_with_the_hole_e": [0.18, -0.26], "correction_for_the_hole's_images_already_included_eV": 0.0}}, {"line": "Mo 3d5/2", "atom": "Mo7", "which_is": "surface Mo bonded to 10 Mo, and to Si of the species", "atoms_like_it_with_itself": 1, "bond_lengths_ang": {"Mo": "2.65 to 3.20", "species Si": [2.39]}, "height_over_the_clean_face's_outermost_heavy_atom_ang": -0.1, "binding_energy_eV": {"r²SCAN": 227.42, "RPBE": 227.44, "PBEsol": 227.43}, "shifts": [{"from": "the substrate's own line", "eV": {"r²SCAN": -0.48, "RPBE": -0.46, "PBEsol": -0.47}, "initial-state_part_in_r²SCAN_eV": -0.47, "final-state_part_in_r²SCAN_eV": -0.01}], "in_r²SCAN": {"bader_charge_without_and_with_the_hole_e": [-0.07, -0.57], "correction_for_the_hole's_images_already_included_eV": 0.0}}, {"line": "Mo 3d5/2", "atom": "Mo8", "which_is": "surface Mo bonded to 10 Mo, and to Cl of the species", "atoms_like_it_with_itself": 5, "bond_lengths_ang": {"Mo": "2.64 to 3.14", "species Cl": [2.57]}, "height_over_the_clean_face's_outermost_heavy_atom_ang": 0.0, "binding_energy_eV": {"r²SCAN": 227.75, "RPBE": 227.74, "PBEsol": 227.75}, "shifts": [{"from": "the substrate's own line", "eV": {"r²SCAN": -0.14, "RPBE": -0.16, "PBEsol": -0.15}, "initial-state_part_in_r²SCAN_eV": 0.02, "final-state_part_in_r²SCAN_eV": -0.16}], "in_r²SCAN": {"bader_charge_without_and_with_the_hole_e": [0.12, -0.3], "range_of_the_like_atoms'_initial-state_shifts_from_this_one_eV": [-0.02, 0.06], "correction_for_the_hole's_images_already_included_eV": 0.0}}], "agreement_of_the_functionals": {"shifts_whose_sign_they_agree_on": 7, "shifts_whose_sign_they_disagree_on": 0, "other_shifts_within_0.1_eV_of_zero_in_one_or_more": 1, "their_mean_span": "0.15 eV, or 8% of the shifts' mean size"}, "clean_face's_top_atoms'_binding_energies_in_r²SCAN_eV": ["Mo bonded to 10 Mo, 0.0 Å deep: 227.71", "Mo bonded to 14 Mo, 2.1 Å deep: 228.03"], "structure": {"about": "In Å, with z along the outward normal. The atoms with lines are numbered, and the rest of the species and the slab's nearest atoms follow.", "cell_ang": [[10.891, 0.0, 0.0], [-3.63, 10.268, 0.0], [0.0, 0.0, 21.0]], "atoms": ["Si1 0.00 0.00 0.00", "Cl2 1.55 -3.76 -0.27", "Cl3 -0.05 2.37 0.09", "Cl4 2.12 -0.20 0.50", "Cl5 -0.83 -0.41 1.84", "Mo6 2.14 -0.30 -2.14", "Mo7 -0.66 -0.35 -2.27", "Mo8 1.22 -5.45 -2.17", "Mo 0.22 -2.85 -2.17", "Mo 3.03 -2.90 -2.19", "Mo 1.21 2.25 -2.19", "Mo -1.54 2.32 -2.13", "Mo -1.56 -1.63 -4.40", "Mo 0.30 0.98 -4.36", "Mo 2.09 -4.16 -4.34", "Mo 3.00 0.97 -4.34", "Mo -3.36 -0.31 -2.20", "Mo 0.29 -6.76 -4.36", "Mo 4.85 -0.31 -2.22", "Mo 1.20 -1.60 -4.33", "Mo -1.53 -5.45 -2.22", "Mo 3.98 -5.45 -2.25", "Mo -2.44 0.97 -4.35", "Mo 3.00 -6.74 -4.33", "Mo -0.61 -4.17 -4.33", "Mo -2.45 -2.89 -2.23", "Mo 3.92 -1.58 -4.36", "Mo 3.92 2.27 -2.22", "Mo -0.60 -8.01 -2.22"]}, "run_times": ["the ground state of a slab in VASP, in PBEsol and then RPBE and then r²SCAN (69 atoms): 2,592 s on 16 vCPUs (AMD EPYC).", "a core hole of a slab in VASP, in PBEsol and then RPBE and then r²SCAN, 8 runs (69 atoms): 1,990 to 4,216 s each on 16 vCPUs (AMD EPYC)."]}